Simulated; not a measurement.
{"material": "Fm-3m Pt(100) on Pnma IrSi(011)", "family": "joints between two conductors", "design": {"substrate": "IrSi", "film": "Pt", "fit": 1}, "method": "One abrupt interface between two stoichiometric slabs in vacuum, at 0 K, with the film strained to the substrate. Indices are on the axes of each space group's standard setting. Each crystal was relaxed beforehand in r²SCAN+rVV10 in VASP. The learned potential PET-MAD ranked its faces and endings, and with D3 chose the arrangement, and but for magnetic metals and some other magnets set the film's thinning and inner displacements and each slab's far face, which DFT holds as they are. r²SCAN+rVV10 in our DFT code (PAW, 480 eV, dipole correction) relaxed up to 6 Å on each side of the interface, and the same atoms of each slab alone, for up to three pairs of endings. The values are those of the pair with the highest work of separation less the cost of its two cuts, which is the potential's less what the bare slabs gain in DFT.", "check_against_measurements": {"summary": "The works were compared with published values for 30 pairs. The 6 pairs of solid elements, whose values rest on estimated surface energies, were 0.27 J/m² off (root mean square), but the 24 of a metal on a carbide, nitride or boride, mostly measured as liquid drops and then raised by 28% (the median by which the solid metals' calculated surface energies exceed their liquids' measured surface tensions), were 1.3 J/m² too high on average, and their differences hardly beat predicting none (1.15 against 1.26 J/m²). The work functions of 41 faces, nearly all of elements, were 0.31 eV off, and 0.11 eV too low on average. Works between other compounds, and the distance, are unchecked. About a fifth of the library was added after this comparison: most of its magnets, ordered alloys and semimetals, every crystal of over 24 atoms, and those with Pr, Nd or a noble gas.", "properties": {"work of separation": {"bar": "missed, with an error in a change of 1.18 J/m², against a bar of 0.45 and 1.44 for predicting no change", "least_change_taken_as_resolved": "1.45 J/m²"}, "contact potential": {"bar": "missed, with an error in a change of 0.41 eV, against a bar of 0.30 and 0.82 for predicting no change", "least_change_taken_as_resolved": "0.45 eV"}}}, "warnings": ["Nothing tests how far the two crystals would react in time, or whether this interface could be grown. Other faces, endings or oxygen contents can give very different values."], "substrate": {"formula": "IrSi", "space_group": "Pnma", "lattice_lengths_A": [5.529, 3.248, 6.244], "face": "(011)", "cells_in_the_ending": 1, "outer_planes_before_relaxing": "Si₂, Ir₄ at 0.9 Å, Si₂ at 1.8 Å, Si₂ at 2.9 Å", "on_the_relaxed_bare_face": "each element's outermost atom lies at a depth of 0.0 Å for Si and 0.6 Å for Ir", "bare_work_function_eV": 4.9}, "film": {"formula": "Pt", "space_group": "Fm-3m", "lattice_lengths_A": [3.935, 3.935, 3.935], "face": "(100)", "cells_in_the_ending": 1, "outer_planes_before_relaxing": "Pt, Pt at 2.0 Å", "note": "The lattice lengths are the unstrained crystal's, and the bare levels the strained film's.", "bare_work_function_eV": 5.84}, "fit": "10 cells of Pt(100) on 2 of IrSi(011), with [011] along [100], in 77.8 Å² and 124 atoms; the film is strained by +1.2% and −0.7% in the plane and −0.3% along its normal", "values": {"work_of_separation_J_per_m2": 4.23, "shortest_distance_across_A": 2.24, "contact_potential_eV": 0.94}, "standard_errors": {}, "definitions": {"work_of_separation_J_per_m2": "The energy to part the interface into two relaxed slabs, with the film still strained.", "shortest_distance_across_A": "The shortest distance between an atom of the substrate and one of the film.", "contact_potential_eV": "The film's work function less the substrate's, on the bare faces that join."}, "search": ["the learned potential PET-MAD, with D3's dispersion, relaxed 32 placings, and has a work of separation of 4.10 J/m² for this one", "IrSi ends, before relaxing and in one cell of its face, in Si₂, Ir₄ at 0.9 Å, Si₂ at 1.8 Å, Si₂ at 2.9 Å"], "other_endings": [], "bonding": "shortest distance across 2.24 Å (Pt–Si, the film's atom first); contacts within 1.17 times their covalent radii and 0.7 Å of both atoms' shortest: Pt–Si 14.1 per nm² at 2.24–2.62 Å, Pt–Ir 11.6 per nm² at 2.67–2.99 Å", "structure": {"cell_A": [[5.529, 0.0, 0.0], [0.0, 14.076, 0.0], [0.0, 0.0, 34.56]], "symbols": "Si Si Ir Ir Ir Ir Si Si Si Si Ir Ir Ir Ir Si Si Si Si Ir Ir Ir Ir Si Si Si Si Ir Ir Ir Ir Si Si Si Si Ir Ir Ir Ir Si Si Si Si Ir Ir Ir Ir Si Si Si Si Ir Ir Ir Ir Si Si Si Si Ir Ir Ir Ir Si Si Pt Pt Pt Pt Pt Pt Pt Pt Pt Pt Pt Pt Pt Pt Pt Pt Pt Pt Pt Pt Pt Pt Pt Pt Pt Pt Pt Pt Pt Pt Pt Pt Pt Pt Pt Pt Pt Pt Pt Pt Pt Pt Pt Pt Pt Pt Pt Pt Pt Pt Pt Pt Pt Pt Pt Pt Pt Pt Pt Pt", "substrate_atoms": 64, "positions_from_the_learned_potential_A": [[1.79, 1.01, 6.53], [0.97, 4.54, 6.53], [2.78, 3.06, 7.16], [5.51, 6.58, 7.16], [2.69, 6.02, 7.38], [0.07, 2.5, 7.37], [3.81, 1.03, 8.03], [4.48, 4.55, 8.04], [1.73, 2.49, 9.18], [1.03, 6.01, 9.18], [2.76, 4.5, 9.98], [0.0, 0.98, 9.98], [2.78, 0.5, 10.16], [5.51, 4.02, 10.17], [3.75, 2.51, 10.99], [4.54, 6.04, 10.99], [1.73, 3.84, 12.02], [1.02, 0.34, 12.03], [2.79, 5.87, 12.76], [5.49, 2.36, 12.8], [2.72, 1.86, 13.06], [0.04, 5.38, 13.0], [3.79, 3.89, 13.78], [4.48, 0.37, 13.83], [1.76, 5.16, 14.89], [1.03, 1.66, 14.93], [2.8, 0.13, 15.63], [5.45, 3.69, 15.5], [2.68, 3.17, 15.73], [0.07, 13.74, 15.78], [3.84, 5.3, 16.63], [4.45, 1.74, 16.48], [1.79, 8.05, 6.53], [0.97, 11.57, 6.53], [2.78, 10.1, 7.16], [5.51, 13.62, 7.16], [2.69, 13.06, 7.38], [0.07, 9.53, 7.37], [3.81, 8.07, 8.03], [4.48, 11.59, 8.04], [1.73, 9.53, 9.18], [1.03, 13.05, 9.18], [2.76, 11.54, 9.98], [0.0, 8.02, 9.98], [2.78, 7.54, 10.16], [5.51, 11.06, 10.17], [3.75, 9.55, 10.99], [4.54, 13.07, 10.99], [1.74, 10.92, 12.02], [1.04, 7.37, 12.0], [2.79, 12.94, 12.83], [5.51, 9.4, 12.77], [2.72, 8.91, 13.0], [0.04, 12.44, 13.07], [3.82, 10.94, 13.74], [4.49, 7.42, 13.71], [1.75, 12.2, 14.95], [0.98, 8.67, 14.91], [2.82, 7.2, 15.43], [5.51, 10.69, 15.5], [2.74, 10.12, 15.62], [0.05, 6.62, 15.62], [3.88, 12.12, 16.55], [4.39, 8.64, 16.72], [4.17, 0.05, 28.03], [2.79, 1.45, 26.13], [4.17, 0.05, 24.18], [2.79, 1.48, 22.23], [4.15, 0.06, 20.29], [2.78, 1.47, 18.18], [4.17, 11.31, 28.03], [2.79, 12.71, 26.13], [4.17, 11.31, 24.18], [2.79, 12.72, 22.25], [4.17, 11.31, 20.31], [2.63, 12.77, 18.33], [4.17, 8.49, 28.03], [2.79, 9.9, 26.13], [4.17, 8.49, 24.18], [2.79, 9.88, 22.22], [4.2, 8.49, 20.26], [2.87, 9.95, 18.29], [4.17, 5.68, 28.03], [2.79, 7.08, 26.13], [4.17, 5.68, 24.18], [2.79, 7.07, 22.21], [4.15, 5.68, 20.23], [2.84, 7.13, 18.16], [4.17, 2.86, 28.03], [2.79, 4.27, 26.13], [4.17, 2.86, 24.18], [2.77, 4.27, 22.2], [4.15, 2.87, 20.22], [2.61, 4.25, 18.27], [1.41, 0.05, 28.03], [0.02, 1.45, 26.13], [1.4, 0.05, 24.18], [0.01, 1.48, 22.24], [1.4, 0.06, 20.34], [0.12, 1.39, 18.35], [1.41, 11.31, 28.03], [0.02, 12.71, 26.13], [1.4, 11.31, 24.18], [0.01, 12.71, 22.25], [1.41, 11.32, 20.29], [5.48, 12.65, 18.31], [1.41, 8.49, 28.03], [0.02, 9.9, 26.13], [1.4, 8.49, 24.18], [0.03, 9.88, 22.23], [1.43, 8.5, 20.24], [0.17, 9.95, 18.19], [1.41, 5.68, 28.03], [0.02, 7.08, 26.13], [1.4, 5.68, 24.18], [0.03, 7.08, 22.2], [1.38, 5.68, 20.22], [0.12, 7.16, 18.23], [1.41, 2.86, 28.03], [0.02, 4.27, 26.13], [1.4, 2.86, 24.18], [0.0, 4.28, 22.21], [1.38, 2.86, 20.26], [5.47, 4.34, 18.17]], "relaxed_positions_A": [[1.79, 1.01, 6.53], [0.97, 4.54, 6.53], [2.78, 3.06, 7.16], [5.51, 6.58, 7.16], [2.69, 6.02, 7.38], [0.07, 2.5, 7.37], [3.81, 1.03, 8.03], [4.48, 4.55, 8.04], [1.73, 2.49, 9.18], [1.03, 6.01, 9.18], [2.76, 4.5, 9.98], [0.0, 0.98, 9.98], [2.78, 0.5, 10.16], [5.51, 4.02, 10.17], [3.75, 2.51, 10.99], [4.54, 6.04, 10.99], [1.74, 3.87, 12.02], [1.02, 0.37, 12.03], [2.8, 5.91, 12.8], [5.49, 2.4, 12.85], [2.72, 1.89, 13.08], [0.04, 5.4, 13.03], [3.78, 3.92, 13.79], [4.49, 0.4, 13.81], [1.77, 5.18, 14.91], [1.02, 1.69, 14.95], [2.82, 0.17, 15.61], [5.44, 3.74, 15.52], [2.68, 3.19, 15.77], [0.07, 13.76, 15.75], [3.86, 5.35, 16.69], [4.47, 1.76, 16.52], [1.79, 8.05, 6.53], [0.97, 11.57, 6.53], [2.78, 10.1, 7.16], [5.51, 13.62, 7.16], [2.69, 13.06, 7.38], [0.07, 9.53, 7.37], [3.81, 8.07, 8.03], [4.48, 11.59, 8.04], [1.73, 9.53, 9.18], [1.03, 13.05, 9.18], [2.76, 11.54, 9.98], [0.0, 8.02, 9.98], [2.78, 7.54, 10.16], [5.51, 11.06, 10.17], [3.75, 9.55, 10.99], [4.54, 13.07, 10.99], [1.76, 10.94, 12.03], [1.02, 7.4, 12.01], [2.8, 12.98, 12.87], [5.5, 9.44, 12.82], [2.72, 8.93, 13.04], [0.06, 12.46, 13.08], [3.83, 10.97, 13.77], [4.5, 7.45, 13.73], [1.76, 12.22, 14.98], [0.98, 8.7, 14.93], [2.83, 7.23, 15.45], [5.5, 10.73, 15.55], [2.74, 10.14, 15.64], [0.06, 6.64, 15.63], [3.87, 12.18, 16.56], [4.37, 8.65, 16.76], [4.16, 0.05, 28.06], [2.78, 1.45, 26.15], [4.16, 0.05, 24.2], [2.77, 1.47, 22.28], [4.14, 0.06, 20.35], [2.76, 1.45, 18.19], [4.16, 11.31, 28.06], [2.78, 12.71, 26.15], [4.16, 11.31, 24.2], [2.78, 12.71, 22.29], [4.17, 11.31, 20.35], [2.67, 12.75, 18.4], [4.16, 8.49, 28.06], [2.78, 9.9, 26.15], [4.16, 8.49, 24.2], [2.78, 9.88, 22.26], [4.17, 8.49, 20.29], [2.83, 9.94, 18.3], [4.16, 5.68, 28.06], [2.78, 7.08, 26.15], [4.16, 5.68, 24.2], [2.78, 7.08, 22.24], [4.15, 5.68, 20.27], [2.79, 7.11, 18.17], [4.16, 2.86, 28.06], [2.78, 4.27, 26.15], [4.16, 2.86, 24.2], [2.77, 4.28, 22.24], [4.14, 2.86, 20.3], [2.65, 4.24, 18.3], [1.4, 0.05, 28.06], [0.01, 1.45, 26.15], [1.39, 0.05, 24.2], [0.0, 1.47, 22.28], [1.4, 0.05, 20.37], [0.08, 1.4, 18.42], [1.4, 11.31, 28.06], [0.01, 12.71, 26.15], [1.39, 11.31, 24.2], [0.01, 12.71, 22.29], [1.39, 11.29, 20.34], [5.51, 12.68, 18.33], [1.4, 8.49, 28.06], [0.01, 9.9, 26.15], [1.39, 8.49, 24.2], [0.02, 9.88, 22.26], [1.42, 8.49, 20.26], [0.13, 9.96, 18.23], [1.4, 5.68, 28.06], [0.01, 7.08, 26.15], [1.39, 5.68, 24.2], [0.01, 7.08, 22.23], [1.38, 5.69, 20.26], [0.07, 7.12, 18.25], [1.4, 2.86, 28.06], [0.01, 4.27, 26.15], [1.39, 2.86, 24.2], [0.0, 4.29, 22.25], [1.38, 2.88, 20.31], [5.49, 4.27, 18.2]], "largest_force_eV_per_A": 0.035}, "run_times": ["structure search with the learned potential PET-MAD and D3 (124 atoms): 163 s on 16 vCPUs (AMD EPYC).", "r²SCAN+rVV10 relaxation of a slab in our DFT code, 3 runs (60 to 124 atoms): 68 to 407 s each on 16 vCPUs (AMD EPYC).", "r²SCAN+rVV10 single point of a slab in our DFT code, 3 runs (60 to 124 atoms): 26 to 257 s each on 16 vCPUs (AMD EPYC, Intel Xeon)."]}